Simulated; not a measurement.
{"molecule": "BMe2(CH2tBu)", "what": "The cross section and rate for the ionisation of dimethyl(neopentyl)borane by electrons, with its polarisability, in the gas", "formula": "C7H17B", "ligands": {"Me": "methyl", "CH2tBu": "neopentyl"}, "about": "Each species is calculated as one molecule in vacuum, in its lowest form found. Molecules are chosen to fill series, and some have never been made.", "series": ["The ions of MMe2(CH2tBu), in the gas", "The ions of BMe2X, in the gas"], "method": {"structure": "The lowest form found of the neutral, a singlet, from starts that the learned potential OrbMol-v2 proposed. It was relaxed in ωB97X-D3(BJ), in PySCF.", "cross_section": "The binary-encounter-Bethe (BEB) model of Kim and Rudd (Phys. Rev. A 50, 3954), a formula with no fitted constant, on the binding and kinetic energies of Hartree–Fock orbitals from PySCF 2.15.1. Those are in def2-TZVP. The level with the largest share (99%) of the orbital that ωB97X-D3(BJ)'s ion lacks is moved to ωB97M-V's vertical ionisation energy, as is any that lies above that, and the others keep Hartree–Fock's energies, which are often too deep. The rates depend strongly on those levels, so they're rougher than the peak. It's the total over all the ions that a collision gives, but leaves out excitation followed by autoionisation. Orbitals of like energies are listed together.", "on_G₀W₀'s_levels": "The same sum, on ωB97X-D3(BJ)'s orbitals in that basis, with their binding energies from PySCF's G₀W₀ (density-fitted, by analytic continuation), and with no level moved. Each estimates a band of the photoelectron spectrum, without spin–orbit coupling, though beyond about 20 eV a real band often breaks up into satellites. Levels that DFT puts deeper than 40 eV only keep DFT's energies, and are marked so. A level's make-up is Löwdin's, in the free atoms' orbitals.", "dipole_and_polarisability": "ωB97M-V without its VV10 term, in PySCF, with all electrons in x2c-TZVPPall and diffuse functions. The polarisability is the electronic part alone, from the dipole in small static fields."}, "checks_against_measurements": ["On 13 measured peak cross sections of main-group molecules (etchants, CO2 and halides of Si, Ga, Ge and Sn), BEB on Hartree–Fock's levels is off by a mean of 1.54 Å² (20.6%), and it misses the limits that were set beforehand (20% in values, 50% in their differences, and 85% of those with the right sign). Its mean signed error is -9.8%, and its largest is 3.71 Å². Its differences between related molecules are 38% off, and 10 of the 11 that are clearly not zero have the right sign. On those 13, BEB on G₀W₀'s levels is off by 22.7%, and misses the limits too. On 7 more (alcohols, oxides of nitrogen and C2H2), which are too few to judge, the two are off by 12.5% and 20.6%, or 16.1% and 19.5% with a rough value for SiMe4.", "The rates, and the cross sections away from the peak, aren't checked.", "On 240 measured photoelectron bands up to 20 eV, of 50 small closed-shell molecules with no metal (matched in order), G₀W₀ is off by a mean of 0.24 eV (1.6%) and at most 1.0 eV, which passes the limit of 3% that was set beforehand. On 58 measured first bands of closed shells, many with heavy atoms, G₀W₀ is off by a mean of 0.15 eV (1.3%) and at most 0.5 eV, which passes the limit of 3% that was set beforehand. Radicals' aren't checked.", "On 16 measured polarisabilities (of hydrides, halides, three metallocenes and OsO4), ωB97M-V is off by a mean of 0.31 Å³ (3.6%), which passes the limit of 6% that was set beforehand, as do its trends. It had no case like this one, so this counts as unchecked."], "vertical_ionisation_energy_eV": {"ωB97M-V": 10.04, "PBE0-D3(BJ)": 9.68, "r²SCAN-D4": 9.41, "B2GP-PLYP-D3(BJ)": 9.98, "CCSD(T)": 10.19}, "Hartree–Fock_orbitals_[binding_eV,kinetic_eV,electrons]": [[11.2, 35.9, 2, "moved to the ionisation energy"], [11.6, 34.3, 2], [12.4, 33.7, 4], [13.1, 31.1, 2], [13.7, 28.2, 4], [14.3, 27.1, 6], [14.6, 25.8, 2], [15.2, 24.8, 4], [16.0, 26.5, 2], [16.6, 24.8, 4], [16.9, 28.3, 2], [19.9, 34.8, 2], [24.9, 34.7, 6], [25.2, 33.5, 2], [26.4, 32.3, 2], [29.9, 34.2, 2], [206.3, 296.6, 2], [304.9, 435.9, 14]], "BEB_cross_section_Å²": {"12 eV": 0.28, "15 eV": 1.78, "20 eV": 6.54, "30 eV": 13.7, "50 eV": 19.6, "70 eV": 20.9, "100 eV": 20.4, "200 eV": 16.1, "500 eV": 9.36, "1000 eV": 5.66}, "its_peak": {"eV": 74, "Å²": 21.0}, "BEB_rate_coefficient_for_Maxwellian_electrons_m³_per_s": {"kT = 2 eV": {"value": 2.8e-16, "with_the_methods'_highest_and_lowest_ionisation_energies": [2.7e-16, 3.4e-16]}, "kT = 3 eV": {"value": 2.9e-15, "with_the_methods'_highest_and_lowest_ionisation_energies": [2.8e-15, 3.1e-15]}, "kT = 5 eV": {"value": 2.2e-14, "with_the_methods'_highest_and_lowest_ionisation_energies": [2.2e-14, 2.3e-14]}, "kT = 10 eV": {"value": 1.3e-13, "with_the_methods'_highest_and_lowest_ionisation_energies": [1.3e-13, 1.4e-13]}}, "on_G₀W₀'s_levels": {"G₀W₀_levels_[binding_eV,kinetic_eV,electrons,make-up]": [[10.4, 36.7, 2, "68% C 2p"], [10.8, 35.0, 2, "67% C 2p"], [11.6, 34.5, 4, "72% C 2p, 23% H 1s"], [12.2, 31.8, 2, "64% C 2p, 27% H 1s"], [12.9, 28.9, 4, "56% C 2p, 42% H 1s"], [13.5, 27.8, 6, "60% C 2p, 36% H 1s"], [13.8, 26.4, 2, "60% C 2p, 36% H 1s"], [14.2, 26.6, 2, "61% C 2p, 32% H 1s"], [14.5, 23.8, 2, "59% C 2p, 32% H 1s"], [14.9, 27.3, 2, "61% C 2p, 25% H 1s"], [15.4, 25.4, 4, "66% C 2p, 26% H 1s"], [15.6, 28.2, 2, "68% C 2p"], [17.9, 35.6, 2, "42% C 2p, 26% H 1s"], [21.8, 35.7, 4, "48% C 2s, 32% H 1s"], [22.2, 34.6, 4, "46% C 2s, 32% H 1s"], [23.1, 32.9, 2, "48% C 2s, 29% H 1s"], [25.6, 34.8, 2, "65% C 2s"], [186.0, 296.2, 2, "99% B 1s", "DFT's"], [279.0, 435.5, 14, "99% C 1s", "DFT's"]], "BEB_cross_section_Å²": {"12 eV": 0.381, "15 eV": 2.59, "20 eV": 8.15, "30 eV": 16.1, "50 eV": 22.3, "70 eV": 23.4, "100 eV": 22.6, "200 eV": 17.6, "500 eV": 10.2, "1000 eV": 6.15}, "its_peak": {"eV": 72, "Å²": 23.4}, "BEB_rate_coefficient_for_Maxwellian_electrons_m³_per_s": {"kT = 2 eV": 3.7e-16, "kT = 3 eV": 3.7e-15, "kT = 5 eV": 2.8e-14, "kT = 10 eV": 1.6e-13}, "agreement": "Its first level, at 10.41 eV, is 4% above ωB97M-V's vertical ionisation energy. Its peak is 12% above that on Hartree–Fock's levels, and its rate at kT = 3 eV is 30% above theirs."}, "in_ωB97M-V": {"dipole_moment_D": 0.13, "mean_polarisability_Å³": 15.3}, "atoms_in_ωB97X-D3(BJ)_Å": "B 0.000 0.000 0.000; C -0.507 -0.461 -1.421; H 0.080 -1.299 -1.830; H -0.596 0.322 -2.186; H -1.530 -0.857 -1.261; C 0.777 -1.070 0.866; H 0.827 -0.848 1.944; H 1.820 -1.077 0.491; H 0.404 -2.097 0.722; C -0.865 3.815 0.953; C -0.776 2.655 -0.054; C 0.189 3.061 -1.179; C -2.180 2.401 -0.623; C -0.242 1.407 0.679; H -1.550 3.566 1.780; H -1.237 4.734 0.470; H 0.123 4.036 1.389; H 0.285 2.273 -1.941; H -0.159 3.977 -1.685; H 1.195 3.263 -0.776; H -2.180 1.611 -1.387; H -2.876 2.098 0.177; H -2.583 3.316 -1.088; H 0.700 1.673 1.199; H -0.926 1.170 1.523", "run_times": ["ωB97X-D3(BJ) relaxations of a neutral species, with its vibrations, and its single points in four functionals and with spin–orbit coupling, and its ions at that structure, its Hartree–Fock orbitals and its dipole in small fields, in PySCF (25 atoms): 1,006 s on 8 vCPUs (AMD EPYC).", "ωB97X-D3(BJ) single points of a neutral and its cation, with the neutral's Hartree–Fock orbitals and G0W0 levels, in PySCF (25 atoms): 152 s on 8 vCPUs (AMD EPYC)."]}